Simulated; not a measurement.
{"formula": "Mg2Co2Sn", "space_group": "P4/mbm", "property": "orbital make-up of the electronic states", "method": {"name": "r²SCAN, with Löwdin's projections of the states", "program": "our DFT code", "known_error": "In our tests on 61 crystals, our DFT code and VASP agreed within 0.05 eV on a centre and 1 point on a share nine times in ten, but another choice of orbitals often changes a share by 10 to 60% of itself, and typically moves a centre by 0.1 eV, or by 0.3 for an early metal's d and 0.7 for a metal's p."}, "notes": ["Our DFT code projects the states on free atoms' orbitals, made orthogonal by Löwdin's method, and our own script averages over energy, so counts and shares are approximate.", "A shell's centre is the mean energy of the middle 80% of its filled states, over all its element's atoms, and its marks are the means around their 10% and 90% points. Its count includes its share of the bonds, so a formally empty shell has one too.", "Energies are from the Fermi level, and states are counted down to −12 eV, or −17 for Sn 5s and Sn 5p. A shell may have gaps between its marks, so its centre is a mean and needn't be a level. Weight in a distant band can pull a mark far out, and the centre too.", "Densities of states are of both spins, and are converged to about 5%, except beside narrow peaks and in dips. Those at the Fermi level are averaged over about 0.1 eV, so beside a steep edge they take in its tail.", "The rest of the states lies in shells that aren't named, such as most elements' outer s, or in no orbital, as between the atoms. Most metals' empty p shells aren't projected on, so their neighbours' counts and shares take in part of that weight.", "These states are calculated without spin–orbit coupling, which would split Sn 5p.", "The remaining notes are on the crystal's structure and ground state.", "r²SCAN puts the magnetic metals Cr, Fe and Co too low in energy beside many of their compounds, so one that has been made can seem unstable, most of all where that element is among its competing phases.", "r²SCAN can give a metal moments that are too large, or that the real one lacks, and can choose the wrong order."], "values": {"filled_shells": {"Co 3d": {"electrons_per_atom": 8.0, "centre_eV": -2.35, "lower_mark_eV": -3.9, "upper_mark_eV": -0.9}, "Sn 5s": {"electrons_per_atom": 1.6, "centre_eV": -8.37, "lower_mark_eV": -9.8, "upper_mark_eV": -4.1}, "Sn 5p": {"electrons_per_atom": 3.6, "centre_eV": -3.66, "lower_mark_eV": -5.8, "upper_mark_eV": -1.3}}, "states_at_the_fermi_level_per_eV_per_atom": 0.71, "mean_states_per_eV_per_atom_in_ranges_from_the_fermi_level": {"−1.5 to 0 eV": 0.64, "−0.3 to 0 eV": 0.52, "0 to 0.3 eV": 0.85, "0 to 1.5 eV": 0.65}, "shares_at_the_fermi_level_percent": {"Co 3d": 67, "Sn 5p": 12, "Sn 5s": 2, "the rest": 19}, "states_at_the_fermi_level_per_eV_per_atom_of_its_element": {"Co 3d": 1.18, "Sn 5s": 0.062, "Sn 5p": 0.43}}, "structure": {"cell": {"a": 6.354, "c": 4.215}, "sites": [["Mg", "4g", 0.1657, 0.6657, 0], ["Co", "4h", 0.3776, 0.8776, 0.5], ["Sn", "2b", 0, 0, 0.5]], "relaxed_in": "r²SCAN", "starting_structure": "a calculated one from the Alexandria database"}, "ground_state": {"method": "r²SCAN", "program": "our DFT code", "energy_above_hull_meV_per_atom": 228, "magnetic_order": "antiferromagnetic"}, "notes_on_the_results": {"notes": ["Within 1.5 eV of the Fermi level the density of states, per eV and atom and averaged over about 0.1 eV, is highest (1.30) at −1.10 eV. Within 1.5 eV of the Fermi level it is lowest (0.068) at −0.55 eV."]}, "run_times": {"this_property": ["Our DFT code, r²SCAN single point with density of states (20 atoms, 180 k-points, 968-point k-mesh for the density of states, spin-polarised): 1.8 min on 16 vCPUs (Intel Xeon)."]}}